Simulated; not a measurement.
{"material": "amorphous SiO₂/largely crystalline HfO₂ with an oxide layer of 75% Pr and 25% Zr", "family": "dipole layers between amorphous silica and largely crystalline hafnia", "design": {"dopant": "Zr", "codopant": "Pr", "share": 75}, "added_cations_1e14_per_cm2": {"Pr": 5.44, "Zr": 1.81}, "method": "Learned potentials made this structure. NEP89 quenched the two films, and PET-MAD relaxed them, and then, with every mass set to 25 u, melted the middle of the stack at 5000 K, held it at 3200 K for 4.5 ps, cooled it to 1400 K in 9 ps and then to 100 K, and relaxed it. r²SCAN in our DFT code at 500 eV (PAW, Γ point, dipole correction) then relaxed it for up to 12 steps, towards 0.12 eV/Å. Atoms tagged 0 stayed where the potentials put them, and those tagged 2 moved as one body. The undoped stacks' and crystalline oxides' values were calculated beforehand in our DFT code, with the same PAW files. A threshold shift is the vacuum step of a blank, which is the same stack with a layer of HfO₂, less this stack's. The learned potential is poor for open 4f shells, so it melted La in place of Pr, and only the DFT relaxation tells the two apart. There Pr is trivalent, with its 4f electrons held in the core, so their levels are left out of the gap.", "check_against_measurements": "This method missed its check: for six elements, differences between mean shifts were 0.32 V off, where 0.25 was allowed and predicting no change gives 0.44. That supports a large change's direction, and not its size. The other quantities are unchecked. No measured shift was compared for Pr. No measured shift was compared for Zr.", "limits": "There is no silicon channel, gate metal or fixed charge, and the layer was put at the interface by hand. The potentials have no explicit long-range electrostatics. PET-MAD's energies favour large dipoles more than r²SCAN's do, so it probably exaggerates differences between layers. The slab's free faces can set its gap. The melt's height is fixed by an assumed volume for each oxide, which the added thickness mostly repeats.", "note": "This is one small glass. Its step scatters from glass to glass by 0.6 to 1.2 V, depending on the layer, so only the mean of many is a prediction. A state's shares are as our DFT code divides it among the atoms, and another division would give other shares.", "caution": "Some of these results are doubtful; see the notes after them.", "zero_of_the_shifts": "The blank only adds HfO₂ to HfO₂, which should shift nothing, yet its vacuum step lies 0.26 ± 0.05 V from that of the stack with no layer, for an unknown cause. So the zero of these shifts is unsure by about that much, and those from the blank were mostly more negative than the measured ones.", "threshold_shift_of_all_cells_V": {"mean": -0.411, "standard_error": 0.062, "cells": 128, "mean_from_the_stack_with_no_layer": -0.146}, "r2SCAN": {"vacuum_step_hafnia_less_silica_eV": -0.233, "slab_gap_eV": 4.227, "highest_filled_state_shares": {"Si": 0.0, "O": 0.94, "Hf": 0.03, "Zr": 0.02, "Pr": 0.01}, "lowest_empty_state_shares": {"Si": 0.14, "O": 0.68, "Hf": 0.05, "Zr": 0.01, "Pr": 0.12}, "threshold_shift_V": -1.311, "largest_force_left_eV_per_angstrom": 0.06, "dopants": {"Pr": {"effective_coordination_number": 5.74, "oxygen_bond_angstrom": 2.437, "share_of_its_oxygens_on_Si": 0.32, "share_of_its_oxygens_on_Hf": 0.75}, "Zr": {"effective_coordination_number": 5.07, "oxygen_bond_angstrom": 2.063, "share_of_its_oxygens_on_Si": 0.2, "share_of_its_oxygens_on_Hf": 0.7}}, "Si_O_Si_bridges": 43, "oxygens_on_one_Si": 10, "O_O_bonds": 0}, "structure_from_the_learned_potentials": {"cell_angstrom": [10.5, 10.5, 29.0], "elements": "Si O Si Si Si O O O O Si O O Si O O O O O Si O O Si O O Si Si O Si O Si O O O O Si O O Si O Si O O O Si Si O Si Si Si O Si O O O Si O O O O O O O O Si O O O O O Si O O Hf O Hf O O O O O O Hf O O O Hf Hf O Hf O O Hf Hf Hf O O Hf O Hf O O Hf Hf Hf O Hf O O O Hf O O Hf Hf Hf O O O O O O Hf O O Hf O O O O O O O O O O Hf O O Hf Hf O O O O O Zr O O Pr O O O Pr O O O O Pr Pr O O Zr Pr O Pr", "tags": "000010011100010000011100110110011101101110000110110000111001101111001000221212122212212122222111211121122122221122122121122111222221111112111111111111111111111111111", "positions_angstrom": [[8.664, 9.329, 6.073], [10.185, 8.838, 6.012], [7.684, 6.596, 5.926], [7.259, 2.282, 8.352], [7.76, 8.579, 11.508], [2.057, 10.131, 5.994], [5.978, 1.662, 7.558], [2.29, 5.511, 10.572], [3.671, 6.81, 12.29], [2.782, 2.367, 8.922], [9.453, 3.037, 5.079], [3.985, 9.291, 7.469], [4.941, 5.082, 6.099], [9.826, 9.886, 9.341], [10.035, 4.465, 7.328], [1.264, 8.725, 8.057], [8.048, 9.364, 7.593], [1.68, 3.224, 8.125], [7.469, 8.053, 8.392], [7.775, 9.946, 15.425], [3.658, 7.352, 9.496], [7.008, 0.847, 15.116], [6.226, 5.941, 5.583], [8.746, 0.332, 5.462], [5.197, 4.378, 9.044], [3.697, 6.315, 10.788], [8.416, 2.32, 7.236], [9.062, 0.453, 10.291], [4.154, 3.157, 9.156], [5.539, 1.998, 6.012], [4.389, 0.881, 5.742], [0.1, 5.832, 12.117], [0.495, 7.578, 10.271], [7.924, 1.388, 9.587], [3.386, 0.126, 6.783], [2.246, 1.997, 10.395], [0.109, 4.99, 9.618], [2.026, 5.938, 5.946], [8.429, 10.086, 11.517], [4.91, 9.712, 11.698], [6.69, 3.66, 9.055], [6.88, 1.986, 5.089], [7.811, 8.13, 5.324], [4.512, 8.522, 8.77], [0.859, 4.606, 8.242], [10.266, 1.297, 11.019], [1.373, 0.847, 11.089], [1.22, 8.806, 6.436], [0.756, 6.017, 10.674], [4.962, 5.257, 10.405], [9.922, 4.499, 5.699], [8.8, 5.603, 5.304], [1.813, 5.718, 7.547], [5.887, 7.891, 8.252], [9.476, 6.387, 13.175], [4.054, 2.616, 13.815], [6.246, 8.792, 12.014], [4.932, 5.23, 7.703], [3.539, 5.602, 5.481], [1.657, 9.933, 10.352], [1.699, 0.645, 12.622], [0.9, 5.006, 5.183], [4.718, 9.559, 10.064], [0.675, 8.981, 9.503], [7.838, 8.037, 9.967], [8.631, 7.636, 12.472], [4.967, 3.49, 5.788], [1.839, 7.519, 5.693], [10.356, 6.917, 14.418], [8.409, 1.913, 5.665], [7.998, 6.759, 7.54], [3.024, 1.074, 8.027], [6.343, 5.302, 22.395], [7.455, 3.552, 22.105], [5.167, 0.058, 19.733], [10.176, 0.049, 21.907], [3.918, 1.745, 19.904], [7.786, 1.802, 23.919], [0.616, 6.648, 17.822], [4.977, 1.799, 23.871], [10.175, 3.544, 21.903], [3.679, 0.049, 23.494], [6.223, 3.954, 14.624], [2.207, 0.048, 22.102], [7.457, 0.054, 22.105], [1.402, 0.034, 16.604], [1.092, 1.799, 22.384], [5.998, 5.374, 20.156], [1.093, 8.799, 22.387], [2.535, 8.8, 23.916], [2.534, 1.802, 23.91], [8.931, 3.549, 23.492], [1.093, 5.298, 22.385], [9.988, 3.614, 19.703], [1.815, 0.277, 18.648], [5.377, 0.653, 15.147], [6.344, 8.803, 22.393], [8.62, 7.321, 18.595], [10.263, 6.867, 19.713], [8.833, 5.297, 20.025], [4.927, 0.052, 21.911], [4.965, 7.283, 19.687], [2.423, 5.92, 17.599], [8.93, 0.051, 23.494], [7.788, 5.3, 23.921], [2.314, 2.281, 18.861], [10.229, 1.8, 23.863], [4.978, 5.3, 23.869], [2.205, 7.049, 22.103], [6.341, 1.802, 22.394], [8.041, 5.732, 16.439], [5.928, 6.933, 17.983], [3.68, 7.048, 23.495], [3.677, 3.549, 23.494], [0.056, 10.499, 19.569], [10.174, 7.048, 21.903], [4.977, 8.799, 23.866], [6.184, 0.339, 18.025], [2.534, 5.299, 23.915], [4.204, 9.116, 18.729], [6.386, 1.92, 20.164], [8.933, 7.049, 23.495], [7.787, 8.805, 23.92], [0.872, 1.948, 20.287], [5.032, 3.549, 19.781], [3.197, 7.196, 16.246], [4.926, 7.049, 21.91], [10.229, 5.297, 23.86], [4.926, 3.549, 21.911], [2.206, 3.551, 22.098], [10.229, 8.794, 23.863], [8.402, 5.246, 13.541], [0.472, 9.442, 15.107], [6.152, 8.88, 20.345], [3.106, 9.823, 15.444], [3.432, 0.701, 13.873], [0.833, 5.182, 20.246], [7.455, 7.053, 22.11], [7.483, 1.962, 18.272], [7.53, 5.6, 18.441], [3.219, 6.598, 19.259], [0.588, 8.686, 20.288], [8.591, 3.724, 18.143], [2.76, 1.845, 16.964], [10.301, 9.578, 17.794], [8.104, 4.165, 15.24], [6.094, 3.576, 18.071], [7.452, 2.041, 16.202], [4.533, 3.285, 16.086], [3.773, 9.364, 12.838], [9.076, 1.459, 19.36], [5.022, 0.798, 12.086], [5.048, 9.001, 16.632], [10.436, 1.358, 16.516], [1.708, 1.528, 14.824], [0.815, 3.543, 18.097], [9.931, 3.327, 14.824], [2.313, 7.77, 14.148], [9.33, 8.044, 16.373], [2.471, 4.519, 16.019], [7.56, 1.547, 13.724], [1.002, 3.068, 16.028], [5.892, 2.895, 12.595], [3.496, 4.015, 18.572], [9.996, 0.842, 14.063]]}, "structure_after_r2SCAN": {"cell_angstrom": [10.5, 10.5, 29.0], "elements": "Si O Si Si Si O O O O Si O O Si O O O O O Si O O Si O O Si Si O Si O Si O O O O Si O O Si O Si O O O Si Si O Si Si Si O Si O O O Si O O O O O O O O Si O O O O O Si O O Hf O Hf O O O O O O Hf O O O Hf Hf O Hf O O Hf Hf Hf O O Hf O Hf O O Hf Hf Hf O Hf O O O Hf O O Hf Hf Hf O O O O O O Hf O O Hf O O O O O O O O O O Hf O O Hf Hf O O O O O Zr O O Pr O O O Pr O O O O Pr Pr O O Zr Pr O Pr", "tags": "000010011100010000011100110110011101101110000110110000111001101111001000221212122212212122222111211121122122221122122121122111222221111112111111111111111111111111111", "positions_angstrom": [[8.664, 9.329, 6.073], [10.185, 8.838, 6.012], [7.684, 6.596, 5.926], [7.259, 2.282, 8.352], [7.831, 8.681, 11.472], [2.057, 10.131, 5.994], [5.978, 1.662, 7.558], [2.362, 5.504, 10.55], [3.721, 6.907, 12.251], [2.809, 2.385, 8.906], [9.453, 3.037, 5.079], [3.985, 9.291, 7.469], [4.941, 5.082, 6.099], [9.853, 9.921, 9.31], [10.035, 4.465, 7.328], [1.264, 8.725, 8.057], [8.048, 9.364, 7.593], [1.68, 3.224, 8.125], [7.469, 8.053, 8.392], [8.117, 10.283, 15.095], [3.665, 7.352, 9.475], [7.251, 1.134, 14.811], [6.226, 5.941, 5.583], [8.746, 0.332, 5.462], [5.215, 4.395, 9.044], [3.74, 6.345, 10.785], [8.416, 2.32, 7.236], [9.112, 0.512, 10.252], [4.179, 3.177, 9.117], [5.539, 1.998, 6.012], [4.389, 0.881, 5.742], [0.226, 5.883, 12.106], [0.559, 7.601, 10.258], [7.948, 1.423, 9.568], [3.386, 0.126, 6.783], [2.311, 2.036, 10.388], [0.149, 5.021, 9.621], [2.026, 5.938, 5.946], [8.465, 10.188, 11.466], [5.019, 9.86, 11.613], [6.705, 3.67, 9.053], [6.88, 1.986, 5.089], [7.811, 8.13, 5.324], [4.512, 8.522, 8.77], [0.859, 4.606, 8.242], [10.33, 1.366, 10.938], [1.423, 0.875, 11.036], [1.22, 8.806, 6.436], [0.84, 6.043, 10.657], [5.016, 5.276, 10.408], [9.922, 4.499, 5.699], [8.8, 5.603, 5.304], [1.813, 5.718, 7.547], [5.887, 7.891, 8.252], [9.647, 6.59, 13.109], [4.235, 2.887, 13.609], [6.32, 8.904, 11.984], [4.932, 5.23, 7.703], [3.539, 5.602, 5.481], [1.7, 9.975, 10.283], [1.744, 0.65, 12.557], [0.9, 5.006, 5.183], [4.771, 9.592, 10.005], [0.692, 9.007, 9.497], [7.864, 8.07, 9.951], [8.806, 7.816, 12.389], [4.967, 3.49, 5.788], [1.839, 7.519, 5.693], [10.574, 7.203, 14.274], [8.409, 1.913, 5.665], [7.998, 6.759, 7.54], [3.024, 1.074, 8.027], [6.695, 5.818, 22.028], [7.806, 4.068, 21.737], [5.482, 0.53, 19.382], [10.528, 0.566, 21.54], [4.245, 2.243, 19.515], [8.137, 2.319, 23.551], [0.875, 7.178, 17.48], [5.328, 2.316, 23.503], [10.527, 4.061, 21.536], [4.03, 0.565, 23.126], [6.467, 4.238, 14.404], [2.558, 0.565, 21.734], [7.808, 0.57, 21.738], [1.612, 0.45, 16.371], [1.443, 2.315, 22.017], [6.325, 5.856, 19.773], [1.445, 9.315, 22.019], [2.886, 9.316, 23.549], [2.886, 2.318, 23.542], [9.283, 4.065, 23.124], [1.445, 5.814, 22.018], [10.297, 4.1, 19.31], [2.106, 0.75, 18.359], [5.644, 0.883, 14.859], [6.696, 9.32, 22.026], [8.885, 7.836, 18.328], [10.571, 7.389, 19.374], [9.163, 5.75, 19.644], [5.279, 0.568, 21.543], [5.251, 7.783, 19.364], [2.628, 6.273, 17.39], [9.282, 0.568, 23.126], [8.139, 5.816, 23.554], [2.625, 2.749, 18.5], [10.58, 2.316, 23.496], [5.329, 5.817, 23.502], [2.557, 7.565, 21.736], [6.692, 2.319, 22.027], [8.261, 6.257, 16.129], [6.221, 7.462, 17.656], [4.031, 7.564, 23.128], [4.028, 4.065, 23.126], [0.345, 11.008, 19.279], [10.526, 7.564, 21.536], [5.329, 9.315, 23.499], [6.524, 0.76, 17.702], [2.886, 5.815, 23.548], [4.457, 9.589, 18.465], [6.713, 2.432, 19.803], [9.285, 7.566, 23.127], [8.139, 9.322, 23.553], [1.199, 2.48, 19.928], [5.363, 4.03, 19.405], [3.508, 7.554, 16.067], [5.278, 7.566, 21.543], [10.581, 5.814, 23.492], [5.278, 4.066, 21.544], [2.558, 4.067, 21.731], [10.581, 9.311, 23.495], [8.528, 5.506, 13.436], [0.683, 9.793, 14.925], [6.489, 9.376, 19.986], [3.295, 10.21, 15.276], [3.588, 0.982, 13.676], [1.175, 5.703, 19.849], [7.807, 7.569, 21.743], [7.788, 2.402, 17.928], [7.826, 6.135, 18.115], [3.532, 7.037, 18.951], [0.934, 9.193, 19.943], [8.878, 4.2, 17.669], [3.02, 2.295, 16.605], [10.51, 10.075, 17.556], [8.301, 4.492, 15.165], [6.371, 3.976, 17.654], [7.781, 2.326, 15.858], [4.695, 3.796, 15.79], [3.884, 9.551, 12.742], [9.386, 2.032, 19.068], [5.134, 0.967, 11.888], [5.263, 9.359, 16.345], [10.702, 1.832, 16.304], [1.888, 1.933, 14.511], [1.162, 4.09, 17.732], [10.101, 3.689, 14.57], [2.453, 8.051, 14.066], [9.547, 8.484, 16.107], [2.674, 5.008, 15.643], [7.758, 1.801, 13.39], [1.253, 3.509, 15.659], [6.092, 3.116, 12.416], [3.802, 4.488, 18.196], [10.159, 1.201, 13.919]]}, "notes_on_the_results": {"known_limit": "Where our DFT code holds a lanthanide's 4f shell in the core, it uses pslibrary's PAW files with an added f projector. That projector was set by agreement with VASP, so a repeat in VASP isn't wholly independent. "}, "run_times": ["melt and quench of 2 cells with the learned potential PET-MAD, 64 runs (165 atoms): 2,134 to 5,197 s each on 4 vCPUs (AMD EPYC, Intel Xeon).", "r²SCAN relaxation in our DFT code, 128 runs (165 atoms): 143 to 984 s each on 16 vCPUs (AMD EPYC, Intel Xeon).", "HSE06 single point in our DFT code, 4 runs (165 atoms): 661 to 1,002 s each on 16 vCPUs (AMD EPYC, Intel Xeon)."]}